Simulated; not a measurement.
{"material": "TaMoN on c-BN(110)", "family": "contacts to nitride semiconductors", "design": {"semiconductor": "c-BN", "face": "(110)", "contact": "TaMoN"}, "name": "TaMoN on c-BN(110)", "semiconductor": "c-BN", "semiconductor_face": "(110)", "contact": "TaMoN", "contact_structure": "relaxed from COD 1525430", "contact_space_group": "P4/nmm", "spin": "none, so any magnetic order is left out", "terminating_element": null, "segregated_element": null, "method": "Periodic cells of alternating semiconductor and contact, each with two interfaces and its own orientation of the contact, which takes the strain. The learned potential PET-MAD chose each cell's endings and arrangement. Our DFT code then relaxed all but the semiconductor's middle in r²SCAN (PAW, 480 eV). A barrier joins r²SCAN's Fermi level to the bulk's HSE06 band edges through the electrostatic potential in that middle, with spin–orbit coupling in the valence edge. It and the interface energy are means of the cell's two interfaces. The interface energy is against the bulk semiconductor and the strained contact, whose strain energy is the learned potential's, at the chemical potentials given, which are in the middle of any range that is left free, and against the pure element for any added atoms. That with no reservoir has each cell at the potentials that favour it least, of those that the two crystals allow. A relaxation has settled once its forces are under 0.12 eV/Å and the next step promises under 0.03 eV, or once they are under 0.35 eV/Å and two steps have gained under 0.03 eV.", "check_against_measurements": {"summary": "This method failed its comparison with measurements on such contacts. Against published electron barriers of 13 contacts on GaN and AlN, it was 1.16 eV off (root mean square), though studies of n-type and p-type layers differ by more than that among themselves. Within one study, the difference between two contacts was 1.00 eV off, which is worse than the 0.42 eV of predicting none. AlGaN₂, BN, most compounds and interface energies are unchecked. That comparison came before the search was made to favour stoichiometric faces, and a rerun of most of its cases was still worse than predicting none. The calculated gaps of GaN and AlN are 3.15 and 5.61 eV, against a measured 3.43 (Liu et al., MRS Proceedings) and 6.02 (Physical Review B 82, 075208, 2010). So these values are this method's, and aren't known to be a real contact's.", "properties": {}}, "notes": ["every interface is clean and at 0 K; the search lets the outer 3 to 4 Å of each crystal mix, which for a reactive metal can take up most or all of the contact, as that may be only 11 Å thick", "the search is short and can miss the lowest arrangement, and the barriers have no image lowering or band bending", "the k-mesh is shifted to leave out the zone's centre, so states at a band's very edge aren't sampled; a negative barrier means that the Fermi level lies in the band, and its size is rough", "VASP supplied the band edges' small steps from the k-mesh to the true extrema, and the spin–orbit shift"], "electron_barrier_eV": 3.16, "hole_barrier_eV": 2.63, "hse06_band_gap_eV": 5.78, "interface_energy_J_per_m2": 2.54, "interface_energy_with_no_reservoir_J_per_m2": 3.77, "values_are": "means over the cells", "cells_without_a_result": 0, "barrier_standard_error_eV": 0.16, "barrier_standard_error_is": "from the 0.27 eV by which such a contact's cells usually scatter", "chemical_potentials_against_the_elements_eV": {"B": -1.32, "N": -1.32, "Ta": -0.67, "Mo": -0.67}, "cells": [{"contact_face": "(001)", "contact_strains_percent": [1.7, -4.1], "area_angstrom2": 55.4, "formula": "B96Mo24N132Ta36", "electron_barrier_eV": 2.99, "hole_barrier_eV": 2.79, "interface_energy_J_per_m2": 2.33, "k_mesh": [6, 2, 1], "largest_force_eV_per_angstrom": 0.196, "relaxation_settled": true, "thickest_mixed_layer_angstrom": 0.0, "contact_atoms": 96, "contact_atoms_over_3.6_angstrom_from_the_semiconductors": 72, "structure_from_the_learned_potential": {"lattice_angstrom": [[2.555, 3.613, 0.0], [-10.22, 7.227, 0.0], [-4.694, 0.607, 41.572]], "species": ["Ta", "Ta", "Ta", "Ta", "Ta", "Ta", "N", "N", "N", "N", "N", "N", "N", "N", "N", "N", "N", "N", "Ta", "Ta", "Ta", "Ta", "Ta", "Ta", "N", "N", "N", "B", "B", "N", "N", "B", "B", "N", "B", "B", "B", "N", "N", "B", "B", "B", "B", "N", "N", "N", "B", "N", "N", "B", "N", "B", "N", "N", "N", "B", "B", "B", "N", "B", "B", "N", "N", "B", "B", "B", "B", "N", "N", "N", "B", "N", "B", "N", "B", "N", "N", "N", "B", "B", "B", "B", "N", "N", "N", "N", "N", "N", "N", "N", "B", "B", "B", "B", "B", "B", "N", "N", "N", "N", "N", "N", "B", "B", "B", "B", "B", "B", "N", "N", "N", "N", "N", "N", "B", "B", "B", "B", "B", "B", "N", "N", "N", "N", "N", "N", "B", "B", "B", "B", "B", "B", "N", "N", "N", "N", "N", "N", "B", "B", "B", "B", "B", "B", "N", "N", "N", "N", "N", "N", "B", "B", "B", "B", "B", "B", "N", "B", "B", "N", "B", "N", "N", "N", "B", "B", "B", "N", "N", "N", "B", "N", "B", "B", "N", "B", "N", "B", "B", "N", "B", "N", "B", "B", "B", "N", "N", "B", "N", "B", "N", "N", "N", "B", "N", "N", "N", "B", "B", "B", "N", "B", "B", "N", "B", "B", "N", "B", "B", "N", "N", "B", "B", "N", "N", "N", "Ta", "Ta", "Ta", "Ta", "Ta", "Ta", "N", "N", "N", "N", "N", "N", "N", "N", "N", "N", "N", "N", "Ta", "Ta", "Ta", "Ta", "Ta", "Ta", "Mo", "Mo", "Mo", "Mo", "Mo", "Mo", "Mo", "Mo", "Mo", "Mo", "Mo", "Mo", "Ta", "Ta", "Ta", "Ta", "Ta", "Ta", "N", "N", "N", "N", "N", "N", "N", "N", "N", "N", "N", "N", "Ta", "Ta", "Ta", "Ta", "Ta", "Ta", "Mo", "Mo", "Mo", "Mo", "Mo", "Mo", "Mo", "Mo", "Mo", "Mo", "Mo", "Mo"], "cartesian_positions_angstrom": [[1.043, 2.789, -14.19], [-8.778, 6.98, -14.177], [-5.804, 7.522, -14.167], [-2.379, 5.144, -14.168], [-1.941, 2.179, -14.167], [-5.362, 4.535, -14.14], [-0.653, 3.988, -13.904], [-7.096, 5.719, -13.879], [-3.663, 3.343, -13.895], [-0.232, 0.994, -13.896], [-7.482, 8.779, -13.872], [-4.087, 6.337, -13.864], [1.075, 2.866, -12.052], [-8.801, 7.012, -12.024], [-5.831, 7.459, -12.012], [-2.373, 5.102, -12.016], [-1.939, 2.215, -12.011], [-5.361, 4.512, -11.969], [-7.519, 8.803, -11.557], [-7.23, 5.633, -11.528], [-0.577, 4.042, -11.468], [-4.056, 6.332, -11.45], [-0.172, 1.056, -11.397], [-3.668, 3.316, -11.341], [-0.09, 2.663, -9.668], [-7.676, 9.99, -9.66], [-2.547, 6.304, -9.594], [1.264, 1.855, -9.586], [-6.335, 9.135, -9.56], [-5.054, 6.227, -9.534], [-7.608, 6.338, -9.53], [-1.24, 5.43, -9.492], [-1.366, 1.805, -9.482], [-2.591, 2.733, -9.475], [-3.804, 5.366, -9.441], [-6.376, 5.472, -9.427], [0.001, 0.019, -8.327], [-6.355, 8.14, -8.34], [-8.944, 8.15, -8.335], [-7.637, 7.278, -8.325], [-5.089, 7.211, -8.315], [-0.026, 3.585, -8.282], [-5.11, 3.595, -8.294], [-1.279, 4.473, -8.268], [1.247, 4.475, -8.282], [-6.377, 4.481, -8.279], [-2.554, 3.6, -8.243], [-3.818, 4.464, -8.238], [-7.655, 9.938, -7.054], [-6.369, 9.042, -7.033], [-0.012, 2.681, -7.031], [1.282, 1.808, -7.03], [-7.654, 6.337, -7.038], [-5.107, 6.314, -7.018], [-2.557, 6.306, -7.021], [-6.384, 5.418, -6.995], [-1.279, 5.406, -6.989], [-1.292, 1.784, -6.994], [-2.559, 2.692, -6.992], [-3.832, 5.409, -6.984], [0.002, 0.003, -5.754], [-6.382, 8.137, -5.762], [-8.94, 8.133, -5.762], [-7.659, 7.235, -5.754], [-5.111, 7.23, -5.745], [-0.012, 3.604, -5.742], [-5.117, 3.607, -5.736], [-6.39, 4.516, -5.741], [-1.287, 0.889, -5.741], [-1.289, 4.506, -5.732], [-2.563, 3.601, -5.724], [-3.842, 4.509, -5.734], [-6.386, 9.036, -4.476], [-7.666, 9.936, -4.481], [1.279, 1.804, -4.474], [-7.662, 6.324, -4.477], [-0.004, 2.702, -4.476], [-5.111, 6.329, -4.471], [-6.383, 5.423, -4.467], [-1.279, 5.416, -4.459], [-1.28, 1.8, -4.464], [-3.836, 5.421, -4.465], [-2.555, 6.319, -4.468], [-2.559, 2.703, -4.459], [-6.387, 8.13, -3.194], [-3.832, 4.517, -3.194], [-6.387, 4.517, -3.194], [-1.278, 4.517, -3.194], [-8.942, 8.13, -3.194], [-1.278, 0.903, -3.194], [-7.665, 7.227, -3.194], [-5.11, 3.613, -3.194], [-5.11, 7.227, -3.194], [-2.555, 3.613, -3.194], [-10.22, 7.227, -3.194], [0.0, 3.613, -3.194], [-7.665, 6.323, -1.916], [-2.555, 6.323, -1.916], [-5.11, 6.323, -1.916], [-2.555, 2.71, -1.916], [-7.665, 9.936, -1.916], [0.0, 2.71, -1.916], [-6.387, 9.033, -1.916], [-3.832, 5.42, -1.916], [-6.387, 5.42, -1.916], [-1.278, 5.42, -1.916], [1.278, 1.807, -1.916], [-1.278, 1.807, -1.916], [-6.387, 8.13, -0.639], [-3.832, 4.517, -0.639], [-6.387, 4.517, -0.639], [-1.278, 4.517, -0.639], [-8.942, 8.13, -0.639], [-1.278, 0.903, -0.639], [-7.665, 7.227, -0.639], [-5.11, 3.613, -0.639], [-5.11, 7.227, -0.639], [-2.555, 3.613, -0.639], [0.0, 0.0, -0.639], [0.0, 3.613, -0.639], [-7.665, 6.323, 0.639], [-2.555, 6.323, 0.639], [-5.11, 6.323, 0.639], [-2.555, 2.71, 0.639], [-7.665, 9.936, 0.639], [0.0, 2.71, 0.639], [-6.387, 9.033, 0.639], [-3.832, 5.42, 0.639], [-6.387, 5.42, 0.639], [-1.278, 5.42, 0.639], [-8.942, 9.033, 0.639], [-1.278, 1.807, 0.639], [-6.387, 8.13, 1.916], [-3.832, 4.517, 1.916], [-6.387, 4.517, 1.916], [-1.278, 4.517, 1.916], [-8.942, 8.13, 1.916], [-1.278, 0.903, 1.916], [-7.665, 7.227, 1.916], [-5.11, 3.613, 1.916], [-5.11, 7.227, 1.916], [-2.555, 3.613, 1.916], [-10.22, 7.227, 1.916], [0.0, 3.613, 1.916], [-7.665, 6.323, 3.194], [-2.555, 6.323, 3.194], [-5.11, 6.323, 3.194], [-2.555, 2.71, 3.194], [-7.665, 9.936, 3.194], [0.0, 2.71, 3.194], [-6.387, 9.033, 3.194], [-3.832, 5.42, 3.194], [-6.387, 5.42, 3.194], [-1.278, 5.42, 3.194], [1.278, 1.807, 3.194], [-1.278, 1.807, 3.194], [-6.392, 8.124, 4.46], [-7.665, 7.222, 4.459], [-0.001, 0.001, 4.464], [-1.28, 0.906, 4.472], [-0.001, 3.617, 4.469], [-8.941, 8.126, 4.471], [-6.393, 4.508, 4.471], [-1.28, 4.522, 4.477], [-5.114, 7.222, 4.462], [-5.11, 3.613, 4.474], [-2.552, 3.612, 4.479], [-3.83, 4.514, 4.478], [-7.679, 9.93, 5.731], [-7.669, 6.314, 5.729], [-6.392, 9.035, 5.716], [-0.005, 2.714, 5.746], [-1.281, 1.814, 5.744], [1.266, 1.808, 5.734], [-5.114, 6.309, 5.736], [-6.395, 5.415, 5.734], [-2.555, 2.719, 5.766], [-3.827, 5.421, 5.752], [-1.274, 5.43, 5.753], [-2.552, 6.327, 5.759], [-0.006, -0.008, 6.979], [-6.395, 8.117, 6.978], [-5.126, 7.209, 6.985], [-7.67, 7.217, 6.978], [0.004, 3.616, 7.001], [-1.277, 0.9, 7.018], [-8.95, 8.115, 7.015], [-2.543, 3.631, 7.034], [-1.268, 4.532, 7.032], [-5.113, 3.619, 7.026], [-3.849, 8.111, 7.027], [-3.831, 4.52, 7.052], [-7.653, 9.893, 8.236], [-6.386, 9.029, 8.232], [0.011, 2.678, 8.28], [-7.671, 6.3, 8.268], [-5.142, 6.294, 8.279], [1.278, 1.791, 8.293], [-6.418, 5.406, 8.276], [-1.256, 1.796, 8.319], [-2.557, 6.345, 8.328], [-1.25, 5.47, 8.325], [-3.837, 5.441, 8.326], [-2.525, 2.727, 8.337], [0.01, 3.668, 9.432], [-7.638, 10.793, 9.44], [-6.427, 8.168, 9.47], [-5.204, 7.236, 9.48], [-7.623, 7.245, 9.497], [-1.221, 4.536, 9.532], [1.332, 4.424, 9.537], [-2.502, 3.72, 9.566], [-5.129, 3.668, 9.584], [-8.931, 8.115, 9.595], [-3.848, 4.573, 9.662], [-3.927, 8.094, 9.666], [-7.499, 8.744, 11.341], [-4.011, 6.476, 11.391], [-0.23, 0.915, 11.45], [-6.969, 5.85, 11.472], [-0.844, 3.829, 11.526], [-3.69, 3.383, 11.553], [1.025, 2.708, 11.971], [-5.773, 7.638, 12.009], [-8.766, 6.913, 12.016], [-2.003, 2.039, 12.014], [-2.42, 5.205, 12.024], [-5.315, 4.674, 12.051], [-0.26, 0.92, 13.87], [-3.656, 3.361, 13.874], [-4.069, 6.417, 13.898], [-0.715, 3.914, 13.884], [-7.5, 8.765, 13.899], [-7.046, 5.797, 13.905], [1.02, 2.732, 14.144], [-5.779, 7.602, 14.168], [-8.772, 6.954, 14.17], [-1.978, 2.105, 14.169], [-2.398, 5.176, 14.176], [-5.35, 4.598, 14.189], [-7.502, 8.776, 16.093], [-7.069, 5.776, 16.097], [-0.693, 3.943, 16.074], [-0.266, 0.935, 16.075], [-4.088, 6.379, 16.094], [-3.666, 3.354, 16.078], [-5.795, 7.576, 17.617], [-5.366, 4.563, 17.612], [1.011, 2.749, 17.608], [-8.782, 6.97, 17.614], [-2.386, 5.159, 17.605], [-1.966, 2.145, 17.602], [-7.497, 8.777, 19.468], [-7.069, 5.769, 19.468], [-0.683, 3.958, 19.462], [-0.259, 0.946, 19.464], [-4.086, 6.371, 19.464], [-3.661, 3.358, 19.461], [-5.79, 7.576, 19.819], [-5.363, 4.565, 19.815], [1.02, 2.754, 19.816], [-8.774, 6.971, 19.819], [-2.383, 5.166, 19.812], [-1.96, 2.152, 19.812], [-7.499, 8.778, 21.763], [-7.071, 5.769, 21.759], [-0.684, 3.96, 21.761], [-0.26, 0.948, 21.764], [-4.088, 6.373, 21.757], [-3.662, 3.361, 21.757], [-5.795, 7.575, 22.104], [-5.366, 4.566, 22.102], [1.016, 2.754, 22.107], [-8.778, 6.971, 22.107], [-2.385, 5.167, 22.104], [-1.962, 2.153, 22.106], [-7.509, 8.774, 23.971], [-7.08, 5.769, 23.965], [-0.685, 3.957, 23.971], [-0.266, 0.943, 23.976], [-4.094, 6.374, 23.96], [-3.664, 3.361, 23.964], [-5.802, 7.573, 25.482], [-5.368, 4.573, 25.474], [1.007, 2.741, 25.501], [-8.787, 6.96, 25.501], [-2.387, 5.176, 25.479], [-1.966, 2.152, 25.496]]}, "structure_relaxed_in_r2scan": {"lattice_angstrom": [[2.555, 3.613, 0.0], [-10.22, 7.227, 0.0], [-4.685, 0.601, 41.579]], "species": ["Ta", "Ta", "Ta", "Ta", "Ta", "Ta", "N", "N", "N", "N", "N", "N", "N", "N", "N", "N", "N", "N", "Ta", "Ta", "Ta", "Ta", "Ta", "Ta", "N", "N", "N", "B", "B", "N", "N", "B", "B", "N", "B", "B", "B", "N", "N", "B", "B", "B", "B", "N", "N", "N", "B", "N", "N", "B", "N", "B", "N", "N", "N", "B", "B", "B", "N", "B", "B", "N", "N", "B", "B", "B", "B", "N", "N", "N", "B", "N", "B", "N", "B", "N", "N", "N", "B", "B", "B", "B", "N", "N", "N", "N", "N", "N", "N", "N", "B", "B", "B", "B", "B", "B", "N", "N", "N", "N", "N", "N", "B", "B", "B", "B", "B", "B", "N", "N", "N", "N", "N", "N", "B", "B", "B", "B", "B", "B", "N", "N", "N", "N", "N", "N", "B", "B", "B", "B", "B", "B", "N", "N", "N", "N", "N", "N", "B", "B", "B", "B", "B", "B", "N", "N", "N", "N", "N", "N", "B", "B", "B", "B", "B", "B", "N", "B", "B", "N", "B", "N", "N", "N", "B", "B", "B", "N", "N", "N", "B", "N", "B", "B", "N", "B", "N", "B", "B", "N", "B", "N", "B", "B", "B", "N", "N", "B", "N", "B", "N", "N", "N", "B", "N", "N", "N", "B", "B", "B", "N", "B", "B", "N", "B", "B", "N", "B", "B", "N", "N", "B", "B", "N", "N", "N", "Ta", "Ta", "Ta", "Ta", "Ta", "Ta", "N", "N", "N", "N", "N", "N", "N", "N", "N", "N", "N", "N", "Ta", "Ta", "Ta", "Ta", "Ta", "Ta", "Mo", "Mo", "Mo", "Mo", "Mo", "Mo", "Mo", "Mo", "Mo", "Mo", "Mo", "Mo", "Ta", "Ta", "Ta", "Ta", "Ta", "Ta", "N", "N", "N", "N", "N", "N", "N", "N", "N", "N", "N", "N", "Ta", "Ta", "Ta", "Ta", "Ta", "Ta", "Mo", "Mo", "Mo", "Mo", "Mo", "Mo", "Mo", "Mo", "Mo", "Mo", "Mo", "Mo"], "cartesian_positions_angstrom": [[1.03, 2.77, -14.21], [-8.781, 6.972, -14.208], [-5.801, 7.531, -14.198], [-2.384, 5.137, -14.176], [-1.952, 2.159, -14.189], [-5.364, 4.528, -14.174], [-0.671, 3.96, -13.867], [-7.086, 5.735, -13.876], [-3.662, 3.332, -13.844], [-0.244, 0.969, -13.842], [-7.492, 8.769, -13.851], [-4.094, 6.336, -13.838], [1.066, 2.839, -12.044], [-8.806, 6.995, -12.037], [-5.824, 7.48, -12.03], [-2.379, 5.1, -11.995], [-1.952, 2.186, -12.012], [-5.361, 4.514, -11.999], [-7.522, 8.772, -11.555], [-7.208, 5.663, -11.551], [-0.567, 4.044, -11.47], [-4.092, 6.355, -11.455], [-0.173, 1.025, -11.403], [-3.675, 3.373, -11.362], [-0.11, 2.645, -9.686], [-7.683, 10.002, -9.662], [-2.535, 6.301, -9.586], [1.255, 1.879, -9.584], [-6.32, 9.156, -9.583], [-5.054, 6.237, -9.524], [-7.596, 6.358, -9.538], [-1.229, 5.429, -9.528], [-1.402, 1.815, -9.498], [-2.594, 2.754, -9.478], [-3.808, 5.368, -9.462], [-6.369, 5.447, -9.475], [-0.006, 0.026, -8.338], [-6.362, 8.162, -8.347], [-8.948, 8.16, -8.34], [-7.632, 7.283, -8.347], [-5.088, 7.229, -8.331], [-0.038, 3.603, -8.284], [-5.111, 3.602, -8.307], [-1.277, 4.496, -8.272], [1.237, 4.488, -8.293], [-6.377, 4.492, -8.286], [-2.56, 3.617, -8.255], [-3.823, 4.484, -8.247], [-7.662, 9.95, -7.052], [-6.369, 9.057, -7.053], [-0.013, 2.691, -7.035], [1.281, 1.814, -7.042], [-7.655, 6.35, -7.037], [-5.111, 6.328, -7.018], [-2.555, 6.313, -7.015], [-6.384, 5.427, -7.02], [-1.278, 5.418, -7.0], [-1.297, 1.794, -7.001], [-2.556, 2.702, -6.984], [-3.838, 5.422, -6.999], [0.007, 0.005, -5.759], [-6.379, 8.147, -5.761], [-8.937, 8.139, -5.76], [-7.654, 7.24, -5.761], [-5.109, 7.234, -5.751], [-0.004, 3.609, -5.743], [-5.113, 3.614, -5.742], [-6.386, 4.523, -5.743], [-1.279, 0.895, -5.741], [-1.277, 4.511, -5.732], [-2.558, 3.611, -5.726], [-3.836, 4.516, -5.732], [-6.382, 9.04, -4.476], [-7.662, 9.94, -4.48], [1.281, 1.808, -4.474], [-7.662, 6.331, -4.476], [0.0, 2.708, -4.474], [-5.11, 6.327, -4.469], [-6.387, 5.424, -4.469], [-1.279, 5.421, -4.461], [-1.276, 1.803, -4.463], [-3.836, 5.421, -4.464], [-2.558, 6.322, -4.466], [-2.554, 2.706, -4.46], [-6.387, 8.13, -3.194], [-3.832, 4.517, -3.194], [-6.387, 4.517, -3.194], [-1.278, 4.517, -3.194], [-8.942, 8.13, -3.194], [-1.278, 0.903, -3.194], [-7.665, 7.227, -3.194], [-5.11, 3.613, -3.194], [-5.11, 7.227, -3.194], [-2.555, 3.613, -3.194], [-10.22, 7.227, -3.194], [0.0, 3.613, -3.194], [-7.665, 6.323, -1.916], [-2.555, 6.323, -1.916], [-5.11, 6.323, -1.916], [-2.555, 2.71, -1.916], [-7.665, 9.936, -1.916], [0.0, 2.71, -1.916], [-6.387, 9.033, -1.916], [-3.832, 5.42, -1.916], [-6.387, 5.42, -1.916], [-1.278, 5.42, -1.916], [1.278, 1.807, -1.916], [-1.278, 1.807, -1.916], [-6.387, 8.13, -0.639], [-3.832, 4.517, -0.639], [-6.387, 4.517, -0.639], [-1.278, 4.517, -0.639], [-8.942, 8.13, -0.639], [-1.278, 0.903, -0.639], [-7.665, 7.227, -0.639], [-5.11, 3.613, -0.639], [-5.11, 7.227, -0.639], [-2.555, 3.613, -0.639], [0.0, 0.0, -0.639], [0.0, 3.613, -0.639], [-7.665, 6.323, 0.639], [-2.555, 6.323, 0.639], [-5.11, 6.323, 0.639], [-2.555, 2.71, 0.639], [-7.665, 9.936, 0.639], [0.0, 2.71, 0.639], [-6.387, 9.033, 0.639], [-3.832, 5.42, 0.639], [-6.387, 5.42, 0.639], [-1.278, 5.42, 0.639], [-8.942, 9.033, 0.639], [-1.278, 1.807, 0.639], [-6.387, 8.13, 1.916], [-3.832, 4.517, 1.916], [-6.387, 4.517, 1.916], [-1.278, 4.517, 1.916], [-8.942, 8.13, 1.916], [-1.278, 0.903, 1.916], [-7.665, 7.227, 1.916], [-5.11, 3.613, 1.916], [-5.11, 7.227, 1.916], [-2.555, 3.613, 1.916], [-10.22, 7.227, 1.916], [0.0, 3.613, 1.916], [-7.665, 6.323, 3.194], [-2.555, 6.323, 3.194], [-5.11, 6.323, 3.194], [-2.555, 2.71, 3.194], [-7.665, 9.936, 3.194], [0.0, 2.71, 3.194], [-6.387, 9.033, 3.194], [-3.832, 5.42, 3.194], [-6.387, 5.42, 3.194], [-1.278, 5.42, 3.194], [1.278, 1.807, 3.194], [-1.278, 1.807, 3.194], [-6.386, 8.127, 4.46], [-7.666, 7.226, 4.462], [-0.003, -0.001, 4.466], [-1.278, 0.904, 4.466], [-0.001, 3.615, 4.471], [-8.944, 8.127, 4.465], [-6.388, 4.512, 4.472], [-1.276, 4.522, 4.474], [-5.11, 7.222, 4.464], [-5.107, 3.613, 4.475], [-2.55, 3.615, 4.48], [-3.829, 4.517, 4.477], [-7.671, 9.93, 5.732], [-7.662, 6.314, 5.731], [-6.39, 9.03, 5.726], [-0.001, 2.71, 5.742], [-1.279, 1.809, 5.75], [1.273, 1.802, 5.743], [-5.112, 6.313, 5.742], [-6.39, 5.411, 5.744], [-2.55, 2.719, 5.763], [-3.826, 5.421, 5.757], [-1.27, 5.425, 5.762], [-2.55, 6.328, 5.759], [-0.006, 0.001, 6.997], [-6.39, 8.12, 6.984], [-5.13, 7.213, 7.002], [-7.667, 7.222, 6.999], [0.005, 3.616, 7.018], [-1.279, 0.906, 7.02], [-8.943, 8.118, 7.02], [-2.537, 3.635, 7.051], [-1.266, 4.539, 7.041], [-5.106, 3.619, 7.04], [-3.845, 8.109, 7.037], [-3.83, 4.529, 7.052], [-7.653, 9.904, 8.246], [-6.391, 9.035, 8.255], [0.01, 2.684, 8.286], [-7.664, 6.302, 8.272], [-5.149, 6.293, 8.294], [1.278, 1.797, 8.31], [-6.426, 5.409, 8.285], [-1.257, 1.809, 8.332], [-2.561, 6.354, 8.339], [-1.245, 5.476, 8.348], [-3.837, 5.444, 8.338], [-2.53, 2.742, 8.346], [0.018, 3.639, 9.475], [-7.641, 10.787, 9.462], [-6.426, 8.173, 9.478], [-5.234, 7.234, 9.498], [-7.616, 7.235, 9.528], [-1.208, 4.55, 9.539], [1.334, 4.429, 9.524], [-2.488, 3.735, 9.583], [-5.133, 3.684, 9.584], [-8.922, 8.106, 9.587], [-3.851, 4.58, 9.662], [-3.943, 8.063, 9.686], [-7.508, 8.79, 11.363], [-4.005, 6.443, 11.403], [-0.261, 0.932, 11.456], [-6.955, 5.848, 11.471], [-0.821, 3.854, 11.551], [-3.689, 3.35, 11.556], [1.026, 2.704, 11.999], [-5.785, 7.603, 12.012], [-8.767, 6.904, 11.995], [-1.993, 2.057, 12.03], [-2.419, 5.186, 12.037], [-5.322, 4.643, 12.044], [-0.262, 0.914, 13.838], [-3.66, 3.346, 13.851], [-4.077, 6.386, 13.842], [-0.699, 3.926, 13.876], [-7.496, 8.75, 13.844], [-7.06, 5.765, 13.867], [1.023, 2.719, 14.174], [-5.785, 7.577, 14.189], [-8.772, 6.941, 14.176], [-1.969, 2.108, 14.198], [-2.394, 5.163, 14.208], [-5.358, 4.575, 14.21], [-7.495, 8.765, 16.078], [-7.067, 5.764, 16.089], [-0.68, 3.937, 16.087], [-0.256, 0.927, 16.073], [-4.087, 6.364, 16.087], [-3.659, 3.345, 16.086], [-5.791, 7.564, 17.613], [-5.364, 4.551, 17.612], [1.022, 2.741, 17.608], [-8.773, 6.96, 17.61], [-2.384, 5.152, 17.61], [-1.957, 2.138, 17.61], [-7.494, 8.766, 19.472], [-7.068, 5.755, 19.472], [-0.681, 3.947, 19.472], [-0.255, 0.936, 19.471], [-4.088, 6.357, 19.473], [-3.661, 3.345, 19.471], [-5.791, 7.561, 19.824], [-5.365, 4.55, 19.823], [1.022, 2.743, 19.822], [-8.772, 6.959, 19.823], [-2.384, 5.152, 19.822], [-1.958, 2.14, 19.823], [-7.494, 8.765, 21.757], [-7.068, 5.755, 21.756], [-0.681, 3.948, 21.756], [-0.255, 0.936, 21.755], [-4.088, 6.357, 21.754], [-3.662, 3.345, 21.755], [-5.791, 7.562, 22.107], [-5.365, 4.551, 22.106], [1.023, 2.743, 22.106], [-8.772, 6.958, 22.108], [-2.384, 5.152, 22.106], [-1.958, 2.141, 22.107], [-7.494, 8.764, 23.97], [-7.07, 5.756, 23.969], [-0.681, 3.948, 23.968], [-0.254, 0.934, 23.968], [-4.088, 6.359, 23.966], [-3.66, 3.347, 23.966], [-5.791, 7.562, 25.5], [-5.364, 4.56, 25.489], [1.023, 2.733, 25.492], [-8.772, 6.95, 25.506], [-2.383, 5.16, 25.492], [-1.956, 2.141, 25.493]]}}, {"contact_face": "(001)", "contact_strains_percent": [1.7, -4.1], "area_angstrom2": 55.4, "formula": "B95Mo24N132Ta36", "electron_barrier_eV": 3.38, "hole_barrier_eV": 2.4, "interface_energy_J_per_m2": 2.69, "rough_electron_barriers_at_the_semiconductors_upper_and_lower_faces_from_the_field_in_its_middle_eV": [3.23, 3.54], "k_mesh": [4, 4, 1], "largest_force_eV_per_angstrom": 0.327, "relaxation_settled": true, "thickest_mixed_layer_angstrom": 0.0, "contact_atoms": 96, "contact_atoms_over_3.6_angstrom_from_the_semiconductors": 72, "structure_from_the_learned_potential": {"lattice_angstrom": [[5.11, 3.613, 0.0], [-5.11, 7.227, 0.0], [3.821, -0.181, 41.545]], "species": ["Ta", "Ta", "Ta", "Ta", "Ta", "Ta", "N", "N", "N", "N", "N", "N", "N", "N", "N", "N", "N", "N", "Ta", "Ta", "Ta", "Ta", "Ta", "Ta", "N", "N", "N", "N", "B", "B", "N", "B", "B", "N", "B", "B", "N", "B", "N", "B", "N", "B", "N", "B", "N", "N", "B", "B", "N", "N", "N", "B", "B", "N", "N", "B", "N", "B", "B", "B", "B", "N", "B", "B", "N", "B", "N", "N", "B", "N", "N", "B", "N", "N", "B", "N", "B", "N", "B", "B", "N", "N", "B", "N", "N", "N", "N", "N", "N", "B", "B", "B", "B", "B", "B", "N", "N", "N", "N", "N", "N", "B", "B", "B", "B", "B", "B", "N", "N", "N", "N", "N", "N", "B", "B", "B", "B", "B", "B", "N", "N", "N", "N", "N", "N", "B", "B", "B", "B", "B", "B", "N", "N", "N", "N", "N", "N", "B", "B", "B", "B", "B", "B", "N", "N", "N", "N", "N", "N", "B", "B", "B", "B", "B", "B", "N", "N", "N", "B", "N", "B", "N", "B", "B", "N", "B", "B", "N", "B", "N", "N", "N", "N", "B", "B", "B", "B", "N", "B", "B", "B", "B", "N", "B", "N", "B", "N", "N", "B", "N", "N", "B", "N", "N", "B", "N", "B", "B", "N", "N", "N", "B", "B", "B", "B", "N", "B", "B", "N", "N", "N", "B", "N", "B", "N", "Ta", "Ta", "Ta", "Ta", "Ta", "Ta", "N", "N", "N", "N", "N", "N", "N", "N", "N", "N", "N", "N", "Ta", "Ta", "Ta", "Ta", "Ta", "Ta", "Mo", "Mo", "Mo", "Mo", "Mo", "Mo", "Mo", "Mo", "Mo", "Mo", "Mo", "Mo", "Ta", "Ta", "Ta", "Ta", "Ta", "Ta", "N", "N", "N", "N", "N", "N", "N", "N", "N", "N", "N", "N", "Ta", "Ta", "Ta", "Ta", "Ta", "Ta", "Mo", "Mo", "Mo", "Mo", "Mo", "Mo", "Mo", "Mo", "Mo", "Mo", "Mo", "Mo"], "cartesian_positions_angstrom": [[2.668, 6.056, -14.155], [0.099, 4.238, -14.117], [1.852, 1.824, -14.106], [4.359, 3.608, -14.082], [-1.613, 6.698, -14.046], [0.945, 8.47, -14.025], [-1.151, 8.764, -13.924], [0.524, 6.356, -13.841], [-0.308, 2.117, -13.841], [2.231, 3.951, -13.857], [-2.029, 4.574, -13.763], [-3.738, 6.946, -13.767], [2.661, 6.05, -12.04], [1.926, 1.895, -11.991], [0.094, 4.214, -11.964], [4.333, 3.569, -11.917], [-1.578, 6.779, -11.868], [0.932, 8.395, -11.699], [0.45, 6.284, -11.554], [-0.266, 2.103, -11.542], [2.264, 4.027, -11.441], [-2.075, 4.412, -11.417], [-3.693, 7.075, -11.344], [-1.262, 8.953, -10.857], [2.429, 2.79, -9.677], [0.159, 9.96, -9.624], [-2.584, 6.22, -9.577], [0.025, 6.311, -9.526], [1.223, 1.806, -9.517], [1.345, 5.509, -9.506], [-0.028, 2.656, -9.516], [-1.247, 5.435, -9.511], [-1.338, 1.886, -9.492], [2.568, 6.447, -9.484], [-3.822, 5.558, -9.243], [2.551, 3.592, -8.345], [-1.283, 8.076, -8.353], [-0.003, 0.003, -8.327], [3.816, 4.486, -8.318], [0.011, 3.627, -8.31], [1.292, 4.519, -8.304], [-0.029, 7.24, -8.284], [1.288, 0.893, -8.274], [-2.532, 7.256, -8.255], [-1.258, 4.53, -8.257], [1.26, 8.117, -8.248], [-2.542, 3.639, -8.232], [-1.283, 9.02, -7.09], [2.555, 2.695, -7.054], [-0.006, 9.931, -7.036], [0.004, 2.705, -7.026], [-1.274, 1.8, -7.018], [1.281, 1.811, -7.006], [-2.558, 6.315, -7.005], [0.008, 6.317, -7.01], [1.283, 5.422, -7.011], [2.56, 6.315, -6.994], [-1.266, 5.429, -6.982], [-3.838, 5.436, -6.965], [2.564, 3.599, -5.759], [-0.005, -0.002, -5.749], [-1.28, 8.132, -5.762], [-0.002, 7.224, -5.74], [-2.555, 7.226, -5.739], [1.283, 4.508, -5.751], [0.005, 3.604, -5.746], [3.834, 4.515, -5.751], [1.275, 0.902, -5.74], [-2.544, 3.602, -5.724], [-1.27, 4.51, -5.733], [1.28, 8.13, -5.732], [-1.282, 9.032, -4.474], [-0.003, 9.929, -4.477], [2.553, 2.706, -4.476], [-1.273, 1.803, -4.466], [2.558, 6.313, -4.458], [1.282, 5.415, -4.466], [-2.553, 6.322, -4.464], [-1.274, 5.418, -4.465], [1.278, 1.808, -4.466], [0.002, 6.316, -4.47], [0.001, 2.707, -4.474], [-3.831, 5.422, -4.46], [1.278, 8.13, -3.194], [1.278, 0.903, -3.194], [3.832, 4.517, -3.194], [-1.278, 4.517, -3.194], [-1.278, 8.13, -3.194], [1.278, 4.517, -3.194], [-2.555, 7.227, -3.194], [2.555, 3.613, -3.194], [0.0, 3.613, -3.194], [0.0, 7.227, -3.194], [-5.11, 7.227, -3.194], [-2.555, 3.613, -3.194], [-2.555, 6.323, -1.916], [2.555, 2.71, -1.916], [0.0, 2.71, -1.916], [0.0, 6.323, -1.916], [0.0, 9.936, -1.916], [2.555, 6.323, -1.916], [-1.278, 9.033, -1.916], [-1.278, 1.807, -1.916], [1.278, 5.42, -1.916], [-3.832, 5.42, -1.916], [1.278, 1.807, -1.916], [-1.278, 5.42, -1.916], [-1.278, 8.13, -0.639], [3.832, 4.517, -0.639], [1.278, 4.517, -0.639], [1.278, 8.13, -0.639], [1.278, 0.903, -0.639], [-1.278, 4.517, -0.639], [-5.11, 7.227, -0.639], [0.0, 3.613, -0.639], [-2.555, 3.613, -0.639], [-2.555, 7.227, -0.639], [2.555, 3.613, -0.639], [0.0, 7.227, -0.639], [0.0, 9.936, 0.639], [0.0, 2.71, 0.639], [2.555, 6.323, 0.639], [-2.555, 6.323, 0.639], [2.555, 2.71, 0.639], [0.0, 6.323, 0.639], [1.278, 1.807, 0.639], [1.278, 5.42, 0.639], [-1.278, 5.42, 0.639], [-1.278, 9.033, 0.639], [-1.278, 1.807, 0.639], [-3.832, 5.42, 0.639], [1.278, 0.903, 1.916], [1.278, 4.517, 1.916], [-1.278, 4.517, 1.916], [-1.278, 8.13, 1.916], [3.832, 4.517, 1.916], [1.278, 8.13, 1.916], [2.555, 3.613, 1.916], [-2.555, 3.613, 1.916], [0.0, 7.227, 1.916], [-5.11, 7.227, 1.916], [0.0, 3.613, 1.916], [-2.555, 7.227, 1.916], [2.555, 2.71, 3.194], [2.555, 6.323, 3.194], [0.0, 6.323, 3.194], [0.0, 9.936, 3.194], [0.0, 2.71, 3.194], [-2.555, 6.323, 3.194], [-1.278, 1.807, 3.194], [-1.278, 5.42, 3.194], [-3.832, 5.42, 3.194], [1.278, 1.807, 3.194], [1.278, 5.42, 3.194], [-1.278, 9.033, 3.194], [1.277, 4.513, 4.471], [-1.279, 4.511, 4.467], [1.274, 0.896, 4.471], [-2.558, 7.224, 4.464], [-1.279, 8.12, 4.468], [-2.556, 3.613, 4.465], [1.272, 8.124, 4.47], [2.554, 3.612, 4.463], [-0.0, 3.611, 4.466], [3.827, 4.512, 4.469], [-0.001, 7.224, 4.454], [-0.005, 0.002, 4.462], [-2.558, 6.318, 5.748], [1.283, 5.414, 5.738], [0.003, 2.705, 5.744], [-0.007, 9.936, 5.742], [2.554, 6.318, 5.743], [-0.002, 6.318, 5.732], [-1.282, 9.03, 5.739], [-3.838, 5.421, 5.731], [-1.28, 5.412, 5.736], [1.273, 1.797, 5.739], [2.549, 2.701, 5.742], [-1.277, 1.802, 5.744], [-0.011, 7.234, 6.973], [0.0, 3.608, 7.002], [-0.006, 0.001, 7.011], [1.278, 4.516, 7.017], [-2.566, 7.223, 7.014], [1.274, 8.126, 7.011], [-2.549, 3.605, 7.014], [-1.281, 4.515, 7.023], [-1.29, 8.127, 7.033], [2.559, 3.61, 7.019], [1.273, 0.893, 7.015], [3.833, 4.515, 7.03], [-3.842, 5.435, 8.274], [0.003, 6.297, 8.284], [0.002, 2.678, 8.286], [1.293, 5.433, 8.289], [-0.01, 9.927, 8.296], [-1.285, 5.411, 8.305], [1.277, 1.792, 8.296], [-2.568, 6.301, 8.306], [2.552, 2.693, 8.324], [2.555, 6.322, 8.312], [-1.29, 9.052, 8.308], [-1.283, 1.806, 8.328], [0.006, 7.363, 9.271], [0.066, 3.661, 9.416], [1.254, 4.557, 9.51], [-2.591, 7.249, 9.529], [-0.0, 0.015, 9.538], [-1.23, 4.473, 9.551], [3.823, 4.478, 9.555], [1.237, 8.108, 9.559], [2.512, 3.651, 9.573], [1.268, 0.933, 9.574], [-2.548, 3.645, 9.576], [-1.226, 8.029, 9.605], [0.532, 9.033, 11.396], [-0.282, 4.568, 11.45], [1.357, 2.225, 11.461], [3.887, 3.99, 11.585], [-1.955, 7.096, 11.716], [2.208, 6.446, 11.826], [0.147, 6.765, 11.863], [-0.766, 2.516, 12.017], [-2.481, 4.98, 12.027], [1.784, 4.344, 12.09], [-1.605, 9.174, 12.091], [-4.134, 7.389, 12.105], [-0.335, 4.671, 13.914], [0.515, 8.864, 13.933], [1.379, 2.251, 13.951], [3.924, 4.07, 13.958], [-2.017, 7.074, 13.966], [2.237, 6.478, 13.989], [-0.732, 2.559, 14.222], [-2.464, 4.977, 14.217], [0.104, 6.77, 14.227], [-1.605, 9.187, 14.248], [-4.164, 7.367, 14.245], [1.786, 4.349, 14.252], [-2.034, 7.069, 16.145], [-0.333, 4.662, 16.13], [1.369, 2.253, 16.149], [0.518, 8.879, 16.14], [2.226, 6.476, 16.145], [3.928, 4.06, 16.148], [0.094, 6.769, 17.665], [1.796, 4.363, 17.663], [-1.609, 9.178, 17.664], [-2.459, 4.964, 17.662], [-0.757, 2.556, 17.665], [-4.165, 7.372, 17.665], [-2.03, 7.076, 19.522], [-0.326, 4.666, 19.522], [1.376, 2.259, 19.522], [0.524, 8.883, 19.521], [2.228, 6.473, 19.523], [3.931, 4.064, 19.523], [0.1, 6.775, 19.862], [1.803, 4.366, 19.864], [-1.605, 9.184, 19.864], [-2.456, 4.968, 19.861], [-0.753, 2.558, 19.864], [-4.159, 7.378, 19.864], [-2.032, 7.077, 21.807], [-0.33, 4.667, 21.809], [1.376, 2.26, 21.811], [0.524, 8.885, 21.806], [2.228, 6.476, 21.811], [3.93, 4.065, 21.812], [0.098, 6.776, 22.143], [1.801, 4.367, 22.15], [-1.606, 9.185, 22.148], [-2.458, 4.969, 22.142], [-0.753, 2.558, 22.147], [-4.162, 7.38, 22.148], [-2.029, 7.078, 24.006], [-0.325, 4.667, 24.007], [1.371, 2.263, 24.018], [0.515, 8.878, 24.005], [2.22, 6.466, 24.013], [3.921, 4.064, 24.016], [0.097, 6.766, 25.55], [1.787, 4.376, 25.563], [-1.605, 9.176, 25.534], [-2.451, 4.965, 25.484], [-0.766, 2.565, 25.535], [-4.166, 7.374, 25.513]]}, "structure_relaxed_in_r2scan": {"lattice_angstrom": [[5.11, 3.613, 0.0], [-5.11, 7.227, 0.0], [3.846, -0.166, 41.538]], "species": ["Ta", "Ta", "Ta", "Ta", "Ta", "Ta", "N", "N", "N", "N", "N", "N", "N", "N", "N", "N", "N", "N", "Ta", "Ta", "Ta", "Ta", "Ta", "Ta", "N", "N", "N", "N", "B", "B", "N", "B", "B", "N", "B", "B", "N", "B", "N", "B", "N", "B", "N", "B", "N", "N", "B", "B", "N", "N", "N", "B", "B", "N", "N", "B", "N", "B", "B", "B", "B", "N", "B", "B", "N", "B", "N", "N", "B", "N", "N", "B", "N", "N", "B", "N", "B", "N", "B", "B", "N", "N", "B", "N", "N", "N", "N", "N", "N", "B", "B", "B", "B", "B", "B", "N", "N", "N", "N", "N", "N", "B", "B", "B", "B", "B", "B", "N", "N", "N", "N", "N", "N", "B", "B", "B", "B", "B", "B", "N", "N", "N", "N", "N", "N", "B", "B", "B", "B", "B", "B", "N", "N", "N", "N", "N", "N", "B", "B", "B", "B", "B", "B", "N", "N", "N", "N", "N", "N", "B", "B", "B", "B", "B", "B", "N", "N", "N", "B", "N", "B", "N", "B", "B", "N", "B", "B", "N", "B", "N", "N", "N", "N", "B", "B", "B", "B", "N", "B", "B", "B", "B", "N", "B", "N", "B", "N", "N", "B", "N", "N", "B", "N", "N", "B", "N", "B", "B", "N", "N", "N", "B", "B", "B", "B", "N", "B", "B", "N", "N", "N", "B", "N", "B", "N", "Ta", "Ta", "Ta", "Ta", "Ta", "Ta", "N", "N", "N", "N", "N", "N", "N", "N", "N", "N", "N", "N", "Ta", "Ta", "Ta", "Ta", "Ta", "Ta", "Mo", "Mo", "Mo", "Mo", "Mo", "Mo", "Mo", "Mo", "Mo", "Mo", "Mo", "Mo", "Ta", "Ta", "Ta", "Ta", "Ta", "Ta", "N", "N", "N", "N", "N", "N", "N", "N", "N", "N", "N", "N", "Ta", "Ta", "Ta", "Ta", "Ta", "Ta", "Mo", "Mo", "Mo", "Mo", "Mo", "Mo", "Mo", "Mo", "Mo", "Mo", "Mo", "Mo"], "cartesian_positions_angstrom": [[2.649, 6.032, -14.157], [0.087, 4.211, -14.138], [1.849, 1.811, -14.11], [4.345, 3.583, -14.104], [-1.623, 6.668, -14.074], [0.924, 8.445, -14.055], [-1.167, 8.738, -13.898], [0.509, 6.326, -13.818], [-0.322, 2.104, -13.811], [2.22, 3.93, -13.84], [-2.045, 4.532, -13.747], [-3.748, 6.927, -13.751], [2.632, 6.038, -12.033], [1.92, 1.865, -11.982], [0.102, 4.186, -11.983], [4.325, 3.546, -11.905], [-1.599, 6.725, -11.878], [0.908, 8.376, -11.723], [0.421, 6.228, -11.541], [-0.273, 2.06, -11.531], [2.276, 4.018, -11.428], [-2.106, 4.415, -11.415], [-3.709, 7.065, -11.339], [-1.254, 8.909, -10.826], [2.435, 2.816, -9.69], [0.16, 9.97, -9.644], [-2.593, 6.21, -9.581], [0.016, 6.333, -9.518], [1.248, 1.831, -9.542], [1.355, 5.527, -9.518], [-0.039, 2.678, -9.542], [-1.24, 5.434, -9.523], [-1.358, 1.902, -9.502], [2.563, 6.481, -9.498], [-3.834, 5.555, -9.233], [2.556, 3.61, -8.352], [-1.288, 8.088, -8.35], [-0.007, 0.023, -8.345], [3.814, 4.507, -8.328], [0.008, 3.647, -8.319], [1.298, 4.54, -8.312], [-0.027, 7.249, -8.288], [1.286, 0.91, -8.303], [-2.539, 7.264, -8.281], [-1.259, 4.543, -8.262], [1.26, 8.131, -8.231], [-2.54, 3.667, -8.247], [-1.29, 9.038, -7.087], [2.55, 2.713, -7.058], [-0.015, 9.954, -7.049], [0.004, 2.717, -7.028], [-1.278, 1.81, -7.023], [1.279, 1.816, -7.024], [-2.558, 6.338, -7.009], [0.003, 6.337, -7.001], [1.279, 5.43, -7.011], [2.561, 6.339, -6.997], [-1.262, 5.436, -6.997], [-3.848, 5.451, -6.965], [2.55, 3.614, -5.764], [-0.012, 0.009, -5.757], [-1.282, 8.141, -5.765], [-0.01, 7.24, -5.737], [-2.552, 7.244, -5.735], [1.281, 4.52, -5.745], [0.0, 3.624, -5.746], [3.825, 4.517, -5.754], [1.273, 0.908, -5.749], [-2.557, 3.624, -5.724], [-1.282, 4.525, -5.734], [1.27, 8.143, -5.731], [-1.282, 9.037, -4.481], [-0.004, 9.943, -4.477], [2.555, 2.717, -4.481], [-1.282, 1.808, -4.471], [2.55, 6.324, -4.464], [1.272, 5.422, -4.466], [-2.558, 6.329, -4.466], [-1.277, 5.426, -4.461], [1.277, 1.811, -4.472], [-0.002, 6.331, -4.467], [-0.003, 2.711, -4.472], [-3.836, 5.426, -4.458], [1.278, 8.13, -3.194], [1.278, 0.903, -3.194], [3.832, 4.517, -3.194], [-1.278, 4.517, -3.194], [-1.278, 8.13, -3.194], [1.278, 4.517, -3.194], [-2.555, 7.227, -3.194], [2.555, 3.613, -3.194], [0.0, 3.613, -3.194], [0.0, 7.227, -3.194], [-5.11, 7.227, -3.194], [-2.555, 3.613, -3.194], [-2.555, 6.323, -1.916], [2.555, 2.71, -1.916], [0.0, 2.71, -1.916], [0.0, 6.323, -1.916], [0.0, 9.936, -1.916], [2.555, 6.323, -1.916], [-1.278, 9.033, -1.916], [-1.278, 1.807, -1.916], [1.278, 5.42, -1.916], [-3.832, 5.42, -1.916], [1.278, 1.807, -1.916], [-1.278, 5.42, -1.916], [-1.278, 8.13, -0.639], [3.832, 4.517, -0.639], [1.278, 4.517, -0.639], [1.278, 8.13, -0.639], [1.278, 0.903, -0.639], [-1.278, 4.517, -0.639], [-5.11, 7.227, -0.639], [0.0, 3.613, -0.639], [-2.555, 3.613, -0.639], [-2.555, 7.227, -0.639], [2.555, 3.613, -0.639], [0.0, 7.227, -0.639], [0.0, 9.936, 0.639], [0.0, 2.71, 0.639], [2.555, 6.323, 0.639], [-2.555, 6.323, 0.639], [2.555, 2.71, 0.639], [0.0, 6.323, 0.639], [1.278, 1.807, 0.639], [1.278, 5.42, 0.639], [-1.278, 5.42, 0.639], [-1.278, 9.033, 0.639], [-1.278, 1.807, 0.639], [-3.832, 5.42, 0.639], [1.278, 0.903, 1.916], [1.278, 4.517, 1.916], [-1.278, 4.517, 1.916], [-1.278, 8.13, 1.916], [3.832, 4.517, 1.916], [1.278, 8.13, 1.916], [2.555, 3.613, 1.916], [-2.555, 3.613, 1.916], [0.0, 7.227, 1.916], [-5.11, 7.227, 1.916], [0.0, 3.613, 1.916], [-2.555, 7.227, 1.916], [2.555, 2.71, 3.194], [2.555, 6.323, 3.194], [0.0, 6.323, 3.194], [0.0, 9.936, 3.194], [0.0, 2.71, 3.194], [-2.555, 6.323, 3.194], [-1.278, 1.807, 3.194], [-1.278, 5.42, 3.194], [-3.832, 5.42, 3.194], [1.278, 1.807, 3.194], [1.278, 5.42, 3.194], [-1.278, 9.033, 3.194], [1.286, 4.519, 4.467], [-1.277, 4.524, 4.472], [1.278, 0.906, 4.47], [-2.555, 7.229, 4.468], [-1.278, 8.133, 4.471], [-2.549, 3.614, 4.471], [1.279, 8.127, 4.464], [2.561, 3.612, 4.471], [0.002, 3.621, 4.466], [3.837, 4.518, 4.473], [-0.002, 7.23, 4.461], [0.002, 0.0, 4.469], [-2.556, 6.315, 5.739], [1.281, 5.416, 5.745], [0.001, 2.708, 5.738], [-0.006, 9.935, 5.747], [2.556, 6.321, 5.749], [0.001, 6.324, 5.735], [-1.279, 9.032, 5.749], [-3.835, 5.418, 5.736], [-1.276, 5.42, 5.749], [1.281, 1.805, 5.749], [2.562, 2.705, 5.748], [-1.278, 1.807, 5.752], [-0.007, 7.232, 6.98], [0.003, 3.62, 7.002], [-0.007, -0.0, 7.022], [1.288, 4.521, 7.016], [-2.561, 7.213, 7.012], [1.272, 8.124, 7.012], [-2.546, 3.611, 7.034], [-1.279, 4.521, 7.027], [-1.285, 8.127, 7.037], [2.554, 3.608, 7.024], [1.28, 0.889, 7.02], [3.826, 4.512, 7.032], [-3.844, 5.422, 8.288], [-0.005, 6.306, 8.276], [0.009, 2.688, 8.279], [1.296, 5.448, 8.305], [-0.007, 9.923, 8.307], [-1.282, 5.41, 8.325], [1.276, 1.8, 8.297], [-2.578, 6.296, 8.308], [2.544, 2.699, 8.316], [2.566, 6.336, 8.324], [-1.3, 9.05, 8.332], [-1.278, 1.811, 8.343], [-0.025, 7.359, 9.285], [0.079, 3.654, 9.432], [1.259, 4.561, 9.507], [-2.63, 7.239, 9.534], [0.012, 0.018, 9.549], [-1.226, 4.478, 9.558], [3.819, 4.468, 9.577], [1.214, 8.101, 9.571], [2.502, 3.644, 9.568], [1.26, 0.945, 9.565], [-2.534, 3.622, 9.64], [-1.28, 8.001, 9.612], [0.639, 9.024, 11.435], [-0.27, 4.536, 11.478], [1.388, 2.224, 11.471], [3.912, 3.945, 11.596], [-1.923, 7.092, 11.725], [2.235, 6.384, 11.825], [0.168, 6.733, 11.884], [-0.744, 2.478, 12.035], [-2.432, 4.957, 12.038], [1.811, 4.308, 12.096], [-1.563, 9.147, 12.086], [-4.118, 7.386, 12.11], [-0.315, 4.646, 13.893], [0.544, 8.851, 13.91], [1.401, 2.228, 13.938], [3.941, 4.048, 13.946], [-1.998, 7.065, 13.954], [2.249, 6.444, 14.002], [-0.717, 2.53, 14.245], [-2.437, 4.958, 14.232], [0.119, 6.752, 14.234], [-1.576, 9.172, 14.268], [-4.146, 7.357, 14.261], [1.798, 4.317, 14.279], [-2.017, 7.055, 16.138], [-0.317, 4.651, 16.127], [1.392, 2.237, 16.153], [0.545, 8.862, 16.135], [2.244, 6.464, 16.141], [3.941, 4.047, 16.151], [0.109, 6.76, 17.663], [1.813, 4.353, 17.667], [-1.591, 9.168, 17.665], [-2.442, 4.954, 17.665], [-0.738, 2.548, 17.669], [-4.148, 7.36, 17.668], [-2.021, 7.067, 19.521], [-0.316, 4.656, 19.522], [1.387, 2.248, 19.525], [0.535, 8.873, 19.522], [2.239, 6.464, 19.522], [3.942, 4.055, 19.524], [0.108, 6.764, 19.862], [1.812, 4.357, 19.867], [-1.594, 9.174, 19.865], [-2.445, 4.959, 19.863], [-0.742, 2.55, 19.867], [-4.15, 7.367, 19.867], [-2.022, 7.07, 21.799], [-0.319, 4.66, 21.804], [1.384, 2.252, 21.801], [0.532, 8.876, 21.798], [2.237, 6.468, 21.802], [3.939, 4.058, 21.802], [0.108, 6.768, 22.146], [1.81, 4.36, 22.149], [-1.597, 9.177, 22.148], [-2.448, 4.962, 22.145], [-0.745, 2.553, 22.149], [-4.152, 7.371, 22.148], [-2.018, 7.071, 24.001], [-0.314, 4.662, 24.007], [1.384, 2.257, 24.007], [0.528, 8.873, 24.001], [2.232, 6.462, 24.008], [3.933, 4.06, 24.007], [0.106, 6.763, 25.543], [1.802, 4.369, 25.555], [-1.595, 9.168, 25.524], [-2.44, 4.959, 25.49], [-0.754, 2.558, 25.53], [-4.151, 7.371, 25.503]]}}, {"contact_face": "(001)", "contact_strains_percent": [3.3, -5.6], "area_angstrom2": 46.2, "formula": "B80Mo20N110Ta30", "electron_barrier_eV": 3.09, "hole_barrier_eV": 2.69, "interface_energy_J_per_m2": 2.6, "k_mesh": [6, 4, 1], "largest_force_eV_per_angstrom": 0.193, "relaxation_settled": true, "thickest_mixed_layer_angstrom": 0.0, "contact_atoms": 80, "contact_atoms_over_3.6_angstrom_from_the_semiconductors": 60, "structure_from_the_learned_potential": {"lattice_angstrom": [[2.555, 3.613, 0.0], [-7.665, 7.227, 0.0], [-2.048, 4.341, 41.551]], "species": ["Ta", "Ta", "Ta", "Ta", "Ta", "N", "N", "N", "N", "N", "N", "N", "N", "N", "N", "Ta", "Ta", "Ta", "Ta", "Ta", "N", "N", "N", "B", "N", "B", "B", "B", "N", "B", "N", "B", "B", "B", "N", "B", "N", "N", "B", "N", "N", "B", "N", "N", "N", "B", "B", "B", "B", "N", "B", "N", "B", "B", "B", "N", "N", "B", "N", "N", "B", "N", "B", "N", "B", "B", "N", "B", "N", "N", "N", "N", "N", "N", "N", "B", "B", "B", "B", "B", "N", "N", "N", "N", "N", "B", "B", "B", "B", "B", "N", "N", "N", "N", "N", "B", "B", "B", "B", "B", "N", "N", "N", "N", "N", "B", "B", "B", "B", "B", "N", "N", "N", "N", "N", "B", "B", "B", "B", "B", "N", "N", "N", "N", "N", "B", "B", "B", "B", "B", "N", "B", "N", "B", "N", "B", "B", "N", "B", "N", "N", "B", "N", "N", "N", "B", "B", "N", "B", "B", "N", "B", "B", "B", "B", "N", "N", "B", "N", "N", "B", "N", "N", "N", "B", "B", "N", "B", "B", "N", "B", "N", "B", "B", "B", "N", "B", "N", "N", "N", "Ta", "Ta", "Ta", "Ta", "Ta", "N", "N", "N", "N", "N", "N", "N", "N", "N", "N", "Ta", "Ta", "Ta", "Ta", "Ta", "Mo", "Mo", "Mo", "Mo", "Mo", "Mo", "Mo", "Mo", "Mo", "Mo", "Ta", "Ta", "Ta", "Ta", "Ta", "N", "N", "N", "N", "N", "N", "N", "N", "N", "N", "Ta", "Ta", "Ta", "Ta", "Ta", "Mo", "Mo", "Mo", "Mo", "Mo", "Mo", "Mo", "Mo", "Mo", "Mo"], "cartesian_positions_angstrom": [[-3.916, 6.564, -14.181], [0.176, 1.48, -14.165], [-3.418, 3.64, -14.158], [-4.421, 9.454, -14.158], [-0.326, 4.371, -14.148], [1.452, 3.292, -13.898], [-5.693, 7.65, -13.895], [-2.136, 5.445, -13.88], [-1.614, 2.566, -13.87], [-2.628, 8.371, -13.862], [-3.919, 6.614, -12.039], [0.182, 1.453, -12.022], [-3.426, 3.61, -12.007], [-4.444, 9.488, -12.012], [-0.309, 4.36, -11.99], [-2.23, 5.414, -11.585], [-5.638, 7.679, -11.494], [-1.572, 2.596, -11.484], [-2.623, 8.39, -11.418], [1.442, 3.274, -11.356], [-5.177, 6.304, -9.672], [-2.549, 6.389, -9.612], [0.013, 2.68, -9.596], [-3.822, 5.491, -9.583], [-2.493, 2.624, -9.536], [-6.349, 9.046, -9.495], [-3.896, 9.049, -9.493], [-1.273, 5.502, -9.488], [-5.141, 9.954, -9.484], [-1.251, 1.757, -9.446], [-3.823, 4.529, -8.34], [-2.544, 3.609, -8.324], [-2.552, 7.26, -8.315], [-0.016, 3.602, -8.308], [-1.291, 4.508, -8.309], [-5.126, 7.209, -8.285], [-3.859, 8.11, -8.286], [-6.387, 8.094, -8.276], [-0.007, -0.013, -8.249], [1.278, 4.476, -8.252], [-2.55, 6.335, -7.04], [-3.821, 5.424, -7.027], [-5.114, 6.307, -7.028], [-0.011, 2.707, -7.022], [-2.564, 2.716, -7.023], [-1.28, 5.426, -7.006], [-3.838, 9.019, -6.988], [1.272, 1.807, -6.994], [-1.288, 1.806, -6.986], [-5.109, 9.923, -6.99], [-2.547, 7.231, -5.75], [-3.824, 4.517, -5.753], [-2.553, 3.613, -5.742], [-5.114, 7.216, -5.731], [-0.008, 3.61, -5.735], [-1.281, 4.52, -5.737], [-3.835, 8.114, -5.731], [0.0, -0.006, -5.728], [-6.389, 8.125, -5.734], [1.271, 4.506, -5.73], [-3.831, 5.417, -4.47], [-2.558, 6.32, -4.481], [-1.28, 5.425, -4.458], [-5.115, 6.305, -4.469], [-3.84, 9.028, -4.458], [1.272, 1.81, -4.46], [-0.011, 2.703, -4.468], [-1.283, 1.802, -4.462], [-2.558, 2.704, -4.472], [-5.114, 9.932, -4.465], [-3.832, 8.13, -3.194], [-1.278, 4.517, -3.194], [-3.832, 4.517, -3.194], [-6.387, 8.13, -3.194], [1.278, 4.517, -3.194], [-5.11, 7.227, -3.194], [-2.555, 3.613, -3.194], [-2.555, 7.227, -3.194], [-7.665, 7.227, -3.194], [0.0, 3.613, -3.194], [-5.11, 6.323, -1.916], [-2.555, 2.71, -1.916], [-2.555, 6.323, -1.916], [-5.11, 9.936, -1.916], [0.0, 2.71, -1.916], [-3.832, 9.033, -1.916], [-1.278, 5.42, -1.916], [-3.832, 5.42, -1.916], [-6.387, 9.033, -1.916], [-1.278, 1.807, -1.916], [-3.832, 8.13, -0.639], [-1.278, 4.517, -0.639], [-3.832, 4.517, -0.639], [-6.387, 8.13, -0.639], [1.278, 4.517, -0.639], [-5.11, 7.227, -0.639], [-2.555, 3.613, -0.639], [-2.555, 7.227, -0.639], [-7.665, 7.227, -0.639], [0.0, 3.613, -0.639], [-5.11, 6.323, 0.639], [-2.555, 2.71, 0.639], [-2.555, 6.323, 0.639], [-5.11, 9.936, 0.639], [0.0, 2.71, 0.639], [-3.832, 9.033, 0.639], [-1.278, 5.42, 0.639], [-3.832, 5.42, 0.639], [-6.387, 9.033, 0.639], [-1.278, 1.807, 0.639], [-3.832, 8.13, 1.916], [-1.278, 4.517, 1.916], [-3.832, 4.517, 1.916], [-6.387, 8.13, 1.916], [1.278, 4.517, 1.916], [-5.11, 7.227, 1.916], [-2.555, 3.613, 1.916], [-2.555, 7.227, 1.916], [-7.665, 7.227, 1.916], [0.0, 3.613, 1.916], [-5.11, 6.323, 3.194], [-2.555, 2.71, 3.194], [-2.555, 6.323, 3.194], [-5.11, 9.936, 3.194], [0.0, 2.71, 3.194], [-3.832, 9.033, 3.194], [-1.278, 5.42, 3.194], [-3.832, 5.42, 3.194], [-6.387, 9.033, 3.194], [-1.278, 1.807, 3.194], [-3.827, 4.51, 4.46], [-5.108, 7.227, 4.462], [-6.389, 8.126, 4.474], [-2.555, 7.231, 4.462], [-3.835, 8.128, 4.468], [-2.549, 3.612, 4.458], [-0.001, -0.001, 4.466], [-1.274, 4.511, 4.477], [0.003, 3.61, 4.474], [1.278, 4.513, 4.479], [-5.119, 6.316, 5.729], [-3.832, 5.414, 5.724], [-2.561, 6.324, 5.736], [-2.552, 2.711, 5.74], [-5.114, 9.939, 5.749], [-3.841, 9.029, 5.738], [1.28, 1.804, 5.749], [0.006, 2.708, 5.758], [-1.275, 1.807, 5.752], [-1.279, 5.424, 5.741], [-3.835, 4.508, 6.987], [-5.119, 7.221, 6.989], [-2.562, 3.613, 6.997], [-2.559, 7.227, 7.0], [-0.004, 0.002, 7.02], [-3.847, 8.126, 7.023], [-6.394, 8.132, 7.031], [0.014, 3.621, 7.032], [-1.278, 4.51, 7.039], [1.285, 4.532, 7.049], [-3.837, 5.404, 8.25], [-5.108, 6.277, 8.249], [-2.558, 6.29, 8.283], [-2.581, 2.702, 8.288], [-1.29, 5.416, 8.294], [-3.852, 9.021, 8.315], [-5.124, 9.93, 8.322], [-1.274, 1.851, 8.322], [1.289, 1.81, 8.33], [0.012, 2.733, 8.347], [-5.096, 7.182, 9.441], [-3.868, 4.535, 9.484], [-2.624, 3.633, 9.499], [-2.517, 7.24, 9.501], [-0.003, 0.083, 9.498], [-6.336, 8.053, 9.541], [0.012, 3.691, 9.592], [-3.822, 8.094, 9.602], [1.283, 4.592, 9.62], [-1.348, 4.498, 9.672], [-4.945, 5.086, 11.356], [-1.348, 2.973, 11.417], [-5.411, 8.017, 11.483], [-1.81, 5.871, 11.498], [1.604, 3.612, 11.585], [-4.142, 9.781, 11.994], [0.403, 1.806, 12.009], [-3.168, 4.068, 12.011], [-3.657, 6.875, 12.022], [-0.089, 4.808, 12.042], [-1.354, 2.953, 13.867], [-5.45, 7.988, 13.875], [1.693, 3.64, 13.885], [-4.939, 5.1, 13.902], [-1.865, 5.844, 13.898], [-4.161, 9.793, 14.153], [-3.148, 4.036, 14.16], [0.411, 1.836, 14.16], [-3.66, 6.903, 14.168], [-0.088, 4.759, 14.183], [-1.367, 2.937, 16.076], [1.698, 3.654, 16.072], [-5.456, 7.991, 16.073], [-4.944, 5.104, 16.091], [-1.877, 5.831, 16.089], [0.422, 1.85, 17.6], [-4.181, 9.801, 17.604], [-3.668, 6.912, 17.609], [-3.152, 4.02, 17.609], [-0.086, 4.741, 17.602], [-1.361, 2.938, 19.462], [1.704, 3.66, 19.462], [-5.45, 7.996, 19.463], [-4.939, 5.106, 19.465], [-1.872, 5.829, 19.464], [0.428, 1.855, 19.807], [-4.171, 9.804, 19.809], [-3.66, 6.914, 19.811], [-3.149, 4.024, 19.81], [-0.082, 4.746, 19.807], [-1.362, 2.94, 21.746], [1.704, 3.662, 21.748], [-5.451, 7.998, 21.75], [-4.94, 5.108, 21.749], [-1.872, 5.83, 21.746], [0.426, 1.855, 22.088], [-4.174, 9.804, 22.088], [-3.664, 6.914, 22.088], [-3.152, 4.024, 22.086], [-0.085, 4.746, 22.086], [-1.364, 2.938, 23.948], [1.702, 3.66, 23.954], [-5.455, 7.995, 23.958], [-4.948, 5.106, 23.954], [-1.88, 5.83, 23.949], [0.421, 1.855, 25.479], [-4.18, 9.798, 25.483], [-3.668, 6.91, 25.482], [-3.155, 4.023, 25.464], [-0.088, 4.749, 25.464]]}, "structure_relaxed_in_r2scan": {"lattice_angstrom": [[2.555, 3.613, 0.0], [-7.665, 7.227, 0.0], [-2.037, 4.341, 41.57]], "species": ["Ta", "Ta", "Ta", "Ta", "Ta", "N", "N", "N", "N", "N", "N", "N", "N", "N", "N", "Ta", "Ta", "Ta", "Ta", "Ta", "N", "N", "N", "B", "N", "B", "B", "B", "N", "B", "N", "B", "B", "B", "N", "B", "N", "N", "B", "N", "N", "B", "N", "N", "N", "B", "B", "B", "B", "N", "B", "N", "B", "B", "B", "N", "N", "B", "N", "N", "B", "N", "B", "N", "B", "B", "N", "B", "N", "N", "N", "N", "N", "N", "N", "B", "B", "B", "B", "B", "N", "N", "N", "N", "N", "B", "B", "B", "B", "B", "N", "N", "N", "N", "N", "B", "B", "B", "B", "B", "N", "N", "N", "N", "N", "B", "B", "B", "B", "B", "N", "N", "N", "N", "N", "B", "B", "B", "B", "B", "N", "N", "N", "N", "N", "B", "B", "B", "B", "B", "N", "B", "N", "B", "N", "B", "B", "N", "B", "N", "N", "B", "N", "N", "N", "B", "B", "N", "B", "B", "N", "B", "B", "B", "B", "N", "N", "B", "N", "N", "B", "N", "N", "N", "B", "B", "N", "B", "B", "N", "B", "N", "B", "B", "B", "N", "B", "N", "N", "N", "Ta", "Ta", "Ta", "Ta", "Ta", "N", "N", "N", "N", "N", "N", "N", "N", "N", "N", "Ta", "Ta", "Ta", "Ta", "Ta", "Mo", "Mo", "Mo", "Mo", "Mo", "Mo", "Mo", "Mo", "Mo", "Mo", "Ta", "Ta", "Ta", "Ta", "Ta", "N", "N", "N", "N", "N", "N", "N", "N", "N", "N", "Ta", "Ta", "Ta", "Ta", "Ta", "Mo", "Mo", "Mo", "Mo", "Mo", "Mo", "Mo", "Mo", "Mo", "Mo"], "cartesian_positions_angstrom": [[-3.947, 6.526, -14.21], [0.149, 1.438, -14.17], [-3.442, 3.62, -14.192], [-4.453, 9.411, -14.182], [-0.356, 4.329, -14.182], [1.424, 3.249, -13.837], [-5.729, 7.597, -13.857], [-2.152, 5.429, -13.872], [-1.649, 2.531, -13.836], [-2.662, 8.33, -13.822], [-3.953, 6.58, -12.04], [0.163, 1.406, -11.988], [-3.438, 3.615, -12.011], [-4.471, 9.43, -12.01], [-0.344, 4.316, -12.017], [-2.217, 5.41, -11.578], [-5.631, 7.658, -11.481], [-1.634, 2.548, -11.515], [-2.628, 8.354, -11.409], [1.4, 3.287, -11.36], [-5.199, 6.296, -9.687], [-2.55, 6.411, -9.627], [0.026, 2.678, -9.583], [-3.822, 5.518, -9.588], [-2.501, 2.645, -9.525], [-6.335, 9.064, -9.507], [-3.934, 9.069, -9.505], [-1.259, 5.477, -9.542], [-5.14, 9.998, -9.483], [-1.261, 1.775, -9.452], [-3.824, 4.549, -8.345], [-2.533, 3.628, -8.344], [-2.546, 7.271, -8.342], [-0.005, 3.617, -8.319], [-1.278, 4.519, -8.313], [-5.13, 7.233, -8.285], [-3.859, 8.127, -8.298], [-6.378, 8.119, -8.276], [-0.003, 0.018, -8.26], [1.285, 4.496, -8.25], [-2.55, 6.343, -7.047], [-3.821, 5.433, -7.044], [-5.114, 6.315, -7.037], [-0.01, 2.713, -7.019], [-2.556, 2.726, -7.023], [-1.273, 5.433, -7.036], [-3.844, 9.033, -7.004], [1.274, 1.816, -6.999], [-1.288, 1.817, -6.998], [-5.109, 9.94, -6.99], [-2.55, 7.235, -5.757], [-3.826, 4.525, -5.76], [-2.552, 3.621, -5.752], [-5.114, 7.228, -5.745], [-0.005, 3.618, -5.742], [-1.276, 4.524, -5.753], [-3.836, 8.128, -5.743], [-0.008, 0.001, -5.726], [-6.392, 8.128, -5.732], [1.271, 4.522, -5.732], [-3.828, 5.423, -4.475], [-2.551, 6.326, -4.478], [-1.275, 5.422, -4.473], [-5.108, 6.323, -4.476], [-3.83, 9.033, -4.464], [1.275, 1.81, -4.461], [-0.002, 2.711, -4.468], [-1.282, 1.811, -4.463], [-2.557, 2.716, -4.471], [-5.109, 9.934, -4.46], [-3.832, 8.13, -3.194], [-1.278, 4.517, -3.194], [-3.832, 4.517, -3.194], [-6.387, 8.13, -3.194], [1.278, 4.517, -3.194], [-5.11, 7.227, -3.194], [-2.555, 3.613, -3.194], [-2.555, 7.227, -3.194], [-7.665, 7.227, -3.194], [0.0, 3.613, -3.194], [-5.11, 6.323, -1.916], [-2.555, 2.71, -1.916], [-2.555, 6.323, -1.916], [-5.11, 9.936, -1.916], [0.0, 2.71, -1.916], [-3.832, 9.033, -1.916], [-1.278, 5.42, -1.916], [-3.832, 5.42, -1.916], [-6.387, 9.033, -1.916], [-1.278, 1.807, -1.916], [-3.832, 8.13, -0.639], [-1.278, 4.517, -0.639], [-3.832, 4.517, -0.639], [-6.387, 8.13, -0.639], [1.278, 4.517, -0.639], [-5.11, 7.227, -0.639], [-2.555, 3.613, -0.639], [-2.555, 7.227, -0.639], [-7.665, 7.227, -0.639], [0.0, 3.613, -0.639], [-5.11, 6.323, 0.639], [-2.555, 2.71, 0.639], [-2.555, 6.323, 0.639], [-5.11, 9.936, 0.639], [0.0, 2.71, 0.639], [-3.832, 9.033, 0.639], [-1.278, 5.42, 0.639], [-3.832, 5.42, 0.639], [-6.387, 9.033, 0.639], [-1.278, 1.807, 0.639], [-3.832, 8.13, 1.916], [-1.278, 4.517, 1.916], [-3.832, 4.517, 1.916], [-6.387, 8.13, 1.916], [1.278, 4.517, 1.916], [-5.11, 7.227, 1.916], [-2.555, 3.613, 1.916], [-2.555, 7.227, 1.916], [-7.665, 7.227, 1.916], [0.0, 3.613, 1.916], [-5.11, 6.323, 3.194], [-2.555, 2.71, 3.194], [-2.555, 6.323, 3.194], [-5.11, 9.936, 3.194], [0.0, 2.71, 3.194], [-3.832, 9.033, 3.194], [-1.278, 5.42, 3.194], [-3.832, 5.42, 3.194], [-6.387, 9.033, 3.194], [-1.278, 1.807, 3.194], [-3.831, 4.513, 4.459], [-5.113, 7.229, 4.465], [-6.388, 8.132, 4.469], [-2.558, 7.23, 4.461], [-3.835, 8.131, 4.467], [-2.554, 3.609, 4.467], [0.002, 0.0, 4.475], [-1.279, 4.515, 4.474], [0.002, 3.614, 4.476], [1.28, 4.517, 4.478], [-5.115, 6.321, 5.731], [-3.834, 5.418, 5.727], [-2.554, 6.32, 5.732], [-2.559, 2.701, 5.745], [-5.11, 9.938, 5.751], [-3.837, 9.034, 5.744], [1.279, 1.809, 5.753], [0.006, 2.715, 5.76], [-1.272, 1.81, 5.76], [-1.281, 5.415, 5.746], [-3.83, 4.519, 6.992], [-5.118, 7.231, 6.997], [-2.566, 3.609, 7.004], [-2.555, 7.234, 6.999], [0.005, 0.006, 7.034], [-3.839, 8.129, 7.02], [-6.388, 8.139, 7.024], [0.012, 3.622, 7.045], [-1.281, 4.505, 7.04], [1.284, 4.531, 7.05], [-3.833, 5.436, 8.263], [-5.103, 6.299, 8.251], [-2.544, 6.312, 8.275], [-2.582, 2.703, 8.3], [-1.298, 5.423, 8.288], [-3.837, 9.031, 8.32], [-5.109, 9.935, 8.313], [-1.268, 1.848, 8.343], [1.3, 1.817, 8.343], [0.009, 2.739, 8.346], [-5.092, 7.19, 9.454], [-3.863, 4.574, 9.484], [-2.655, 3.646, 9.507], [-2.503, 7.252, 9.51], [0.018, 0.053, 9.541], [-6.332, 8.061, 9.526], [0.012, 3.706, 9.59], [-3.806, 8.094, 9.585], [1.283, 4.599, 9.627], [-1.365, 4.486, 9.688], [-4.984, 5.093, 11.362], [-1.349, 2.934, 11.412], [-5.462, 7.969, 11.514], [-1.796, 5.85, 11.483], [1.618, 3.604, 11.58], [-4.173, 9.737, 12.018], [0.398, 1.809, 12.012], [-3.191, 4.011, 12.011], [-3.666, 6.827, 11.99], [-0.118, 4.774, 12.042], [-1.38, 2.91, 13.823], [-5.477, 7.952, 13.837], [1.684, 3.623, 13.873], [-4.96, 5.056, 13.839], [-1.893, 5.791, 13.859], [-4.184, 9.75, 14.183], [-3.172, 3.992, 14.183], [0.394, 1.814, 14.193], [-3.679, 6.859, 14.171], [-0.11, 4.72, 14.212], [-1.382, 2.903, 16.079], [1.692, 3.621, 16.085], [-5.469, 7.956, 16.066], [-4.959, 5.07, 16.073], [-1.892, 5.798, 16.084], [0.41, 1.818, 17.612], [-4.191, 9.768, 17.61], [-3.683, 6.879, 17.611], [-3.169, 3.988, 17.614], [-0.101, 4.709, 17.612], [-1.38, 2.904, 19.477], [1.685, 3.626, 19.479], [-5.468, 7.962, 19.479], [-4.957, 5.072, 19.479], [-1.891, 5.795, 19.478], [0.408, 1.82, 19.822], [-4.192, 9.769, 19.821], [-3.679, 6.879, 19.821], [-3.168, 3.988, 19.822], [-0.103, 4.711, 19.821], [-1.38, 2.904, 21.749], [1.686, 3.626, 21.75], [-5.469, 7.962, 21.75], [-4.957, 5.072, 21.75], [-1.89, 5.796, 21.75], [0.408, 1.82, 22.095], [-4.191, 9.769, 22.093], [-3.679, 6.878, 22.093], [-3.168, 3.989, 22.093], [-0.103, 4.712, 22.094], [-1.379, 2.905, 23.958], [1.688, 3.626, 23.96], [-5.466, 7.962, 23.96], [-4.956, 5.072, 23.961], [-1.893, 5.796, 23.961], [0.408, 1.822, 25.493], [-4.183, 9.766, 25.487], [-3.679, 6.875, 25.505], [-3.169, 3.989, 25.499], [-0.102, 4.717, 25.488]]}}], "notes_on_the_results": {"notes": ["the search could add or remove atoms at the chemical potentials given, as if from a reservoir, and the interface energy includes what that gained; had the two crystals been their only source, with pure elements left over, the same cells would give 3.77 J/m², or less if those elements reacted in turn"]}, "run_times": ["structure search with the learned potential PET-MAD, 3 runs (240 to 288 atoms): 1,099 to 1,546 s each on 16 vCPUs (AMD EPYC).", "r²SCAN relaxation in our DFT code, 3 runs (240 to 288 atoms): 597 to 3,781 s each on 16 vCPUs (Intel Xeon).", "r²SCAN single point in our DFT code (288 atoms): 1,616 s on 16 vCPUs (Intel Xeon).", "r²SCAN single point in our DFT code, 2 runs (240 to 287 atoms): 752 to 1,006 s each on 16 vCPUs (Intel Xeon)."]}